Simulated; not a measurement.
{"formula": "LiCeSnBr6", "space_group": "P-31c", "property": "magnetic ordering temperature, exchange couplings and magnons", "method": {"name": "r²SCAN+U (U = 1 eV on Ce) fit to collinear orders' energies, with a classical Monte Carlo", "program": "The DFT code and UppASD 6.0.2", "known_error": "Our tests had too few crystals with such spins to give its error."}, "notes": ["These values belong to the calculated collinear order, which may well not be the real one, and another order would have others.", "The couplings are from the energies of collinear orders, with the relaxed crystal held. 9 runs were made, in cells of up to 36 atoms. The k-meshes have 8 to 32 points.", "The remaining notes are on the crystal's structure and ground state.", "In our tests on UO₂, CeO₂ and CeF₃, the gap in r²SCAN+U was about 1 to 3 eV too narrow (against the measured gaps in Chen and Kaltsoyannis, J. Phys. Chem. C 126, 11426, 2022; Lukens et al., Chemical Science, 2023; and Itoh et al., Journal of Luminescence, 2009).", "r²SCAN+U can choose the wrong magnetic order, or give one to a crystal that really has none."], "caution": "Some of these results are doubtful; see the notes after them.", "structure": {"cell": {"a": 7.181, "c": 13.099}, "sites": [["Li", "2c", "1/3", "2/3", 0.25], ["Ce", "2d", "2/3", "1/3", 0.25], ["Sn", "2b", 0, 0, 0], ["Br", "12i", 0.0165, 0.3543, 0.1272]], "relaxed_in": "r²SCAN+U (U = 1 eV on Ce)", "starting_structure": "a calculated one from the Alexandria database"}, "values": {"curie_temperature_K": null}, "ground_state": {"method": "r²SCAN+U", "program": "dft", "energy_above_hull_meV_per_atom": 41, "magnetic_order": "ferromagnetic", "kind_of_order_is_decided_in_this_method": false}, "notes_on_the_results": {"notes": ["The fit is too poor for any of the figures below to be given as a value. Such a misfit comes from couplings of more than two spins, from orbitals that are filled differently in different orders, or from longer couplings than could be fitted.", "They are fitted to E = −Σ J e·e over pairs of unit vectors, so a positive J favours parallel spins. There are 2 couplings, out to 7.8 Å, which take in those of longer bonds. Of the couplings, 1 is too small to tell from none, and taken as none. The fit misses the energies by 0.01 meV per spin, where those energies span 0.02 meV per spin. The spins are Ce 1.0 μB, by the orders' net moments. Spin–orbit coupling is left out, and the functional describes the f moments of Ce badly, so what follows may be far from the truth.", "No coupling reaches 0.01 meV, so its spins are as good as free, and there are no values.", "The remaining notes are on the crystal's structure and ground state.", "The magnetic order is undecided, since the lowest states are too close to rank with confidence. The spins lie 7.2 Å or more apart and hardly couple, so they would be paramagnetic at all but the lowest temperatures."]}, "run_times": {"this_property": ["r²SCAN+U single point, 2 runs (18 atoms, 32 k-points, spin-polarised): 79 s to 1.7 min each on 4 vCPUs (Intel Xeon).", "r²SCAN+U single point, 7 runs (36 atoms, spin-polarised): from 35 s (8 k-points) to 69 s (12 k-points) on 16 vCPUs (Intel Xeon), summing to 6.4 min.", "Together these used 1.9 vCPU-hours."]}}